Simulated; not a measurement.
{"step": "Ir(C2H4)(Cp)* → Ir(Cp)* + C2H4*", "abbreviations": {"Cp": "cyclopentadienyl, C5H5"}, "face": "Ir(100)", "about": "Part of a network of reactions for the thermal atomic layer deposition of Ir on itself. The slab was cut from the crystal at rev-vdW-DF2's lattice (a = 3.859 Å), and is 7.7 Å thick, with its lowest 60% of atoms held. In rev-vdW-DF2 its surface energy is 22% above that of the lowest face that was tried, (111). In rev-vdW-DF2's tests of this slab with Cl, CO and an adatom, a finer k-mesh than the energies' moved an energy of adsorption by up to 0.009 eV (0.5%), a wider cell (where the site was the same) by 0.02 eV (0.9%), and more held layers by 0.06 eV (3.3%), where the percentages are of those energies' mean size. This face is as it was cut. A real clean Ir(100) takes on a denser, nearly hexagonal top layer, which many adsorbates undo, and which wasn't calculated.", "method": "Plane-wave PAW DFT in our DFT code. rev-vdW-DF2 made the structures and vibrations, from starts that learned potentials proposed, and r²SCAN+rVV10, optB88-vdW and RPBE are single points on those structures. optB88-vdW is close kin to rev-vdW-DF2, so their agreement shows little, and RPBE has no dispersion, so it binds large fragments too weakly. A star marks what is adsorbed. Each fragment is alone in its cell on a clean face, where a film that grows is crowded and rough. Energies are electronic, with no zero-point energy unless they say so. The slab is Ir80, with its lowest 48 atoms held, in a cell of 1.19 nm² by 25 Å, with a dipole correction. Its k-mesh is 2×2 shifted for structures and 3×3 shifted for energies, which are extrapolated from a Gaussian smearing of 0.2 eV. Each energy had a search for lower electronic states. rev-vdW-DF2's also tested for a magnet, and the other methods have spin only where it found one. Wavenumbers are with the slab held still, so by the reduced mass the stretch of a bond to one of its atoms is too low, by up to about half where that atom is much the lighter. Reactants and products are each at their lowest found, and apart, from runs that aren't among those timed here. Atoms count as bonded within 1.22 times the sum of their covalent radii plus 0.1 Å, and hollows of different stacking aren't told apart.", "search": "The learned potential PET-MAD began 32 scans, and refined the lowest, which it also tried at 24 other places. Another learned potential climbed from 32 copies of the lowest tops. DFT tried 3 of the lowest paths, and a lower one may exist. Moves between sites and conformers are taken to be faster than the step. One calculator jumped between all these structures, which is the likely cause of any warning on its trajectory's energy.", "known_errors": ["Against 15 barriers of small molecules on Ru, Rh, Ir and NiAl, derived from measurements (three are those of functionals that match molecular beams, one of them RPBE), the mean absolute error was 0.41 eV (46% of the mean size) in rev-vdW-DF2, 0.50 (55%) in r²SCAN+rVV10, 0.35 (39%) in optB88-vdW and 0.16 (18%) in RPBE. On average rev-vdW-DF2 put the 7 from the gas 0.56 eV (77%) too low, the 5 splittings on the surface 0.29 eV (31%) too low and the 3 recombinations 0.28 eV (22%) too high. In rev-vdW-DF2, 29 differences between them of over 0.2 eV (0.87 on average) were 58% off, and 86% had the right sign. So rev-vdW-DF2 missed our pass mark (0.2 eV and 25%, with differences under 50% off and 85% right in sign). RPBE met it. Trends between faces are barely tested. No measured case had a halogen, a precursor or a large ligand, or was on Mo or a silicide.", "In all 26 whole reactions that were checked against tabulated enthalpies (of metal halides, carbonyls and RuO₄), all four methods put the way from the gaseous precursor to the film too far uphill, by a mean 1.6 to 1.9 eV a molecule (47% to 57% of the mean size). Their spread doesn't show this error, and how it's shared among the steps is unknown.", "A random 162 steps were searched again on PET-MAD alone, about three times as hard and from another seed. In rev-vdW-DF2 its top was over 0.1 eV lower (about 14% of a typical barrier) in 24, and that much higher in 11. Only 10 of the lower ones were converged saddles that lead to the products, and those were at most 0.5 eV lower.", "As a test of the program alone, VASP made r²SCAN+rVV10 single points on the same structures for 1099 steps of smaller fragments without spin. Its barriers differed from our DFT code's by a mean 0.004 eV (0.6% of their mean size), and by at most 0.03."], "outcome": "The top is a saddle that was converged on DFT's forces, with a negative curvature along its mode. DFT relaxations from its two sides gave the structures before and after it. Those could stop at 0.05 eV/Å, so either may be a shelf and no true minimum.", "reaction_energy_eV": {"rev-vdW-DF2": -0.28, "r²SCAN+rVV10": -0.32, "optB88-vdW": -0.36, "RPBE": -0.82, "range": "0.54 eV, 121% of their mean size (0.08 eV without RPBE)", "signs": "agree"}, "in_rev-vdW-DF2": {"apart": {"Ir(C2H4)(Cp)*": "Ir to 4 Ir; C to 1 Ir (×4)", "Ir(Cp)*": "Ir to 4 Ir", "C2H4*": "C to 1 Ir (×2)"}, "along_the_path": {"before": {"eV_against_the_top_on_the_structures_mesh": -0.15, "parting_Ir1–C5_Å": 2.28, "bonded": "Ir to 4 Ir; C to 1 Ir (×6)"}, "top": {"eV_against_the_top_on_the_structures_mesh": 0.0, "parting_Ir1–C5_Å": 2.8, "bonded": "Ir to 4 Ir; C to 1 Ir (×5); C to 2 Ir"}, "after": {"eV_against_the_top_on_the_structures_mesh": -0.74, "parting_Ir1–C5_Å": 3.69, "bonded": "Ir to 4 Ir; C to 1 Ir (×6)"}}, "at_the_top": {"bonds_to_the_slab_Å": {"Ir1–Ir(s)": [2.51, 2.52, 2.58, 2.59], "C2–Ir(s)": [2.17], "C5–Ir(s)": [2.3, 2.41], "C8–Ir(s)": [2.12], "C10–Ir(s)": [2.13], "C12–Ir(s)": [2.24], "C16–Ir(s)": [2.22]}, "own_bonds_Å": {"C2–C5": 1.52, "C5–H7": 1.16, "C8–C10": 1.51, "C10–C12": 1.5, "Ir1–C14": 2.04, "C12–C14": 1.51, "C8–C16": 1.5, "C14–C16": 1.51}, "bader_charge_e": -0.46, "bader_charges_e": {"Ir1": 0.08, "C2": -0.12, "C5": -0.22, "C8": -0.1, "C10": -0.1, "C12": -0.09, "C14": -0.12, "C16": -0.09}, "work_function_eV": {"clean": 5.81, "with_it": 4.64}, "d_band_centre_of_the_bonded_atoms_when_clean_eV": -2.02, "largest_move_of_a_slab_atom_Å": 0.24, "wavenumbers_cm-1": "194i 110 128 135 139 160 207 219 232 323 360 394 457 489 513 573 613 655 727 736 817 859 864 866 882 897 907 943 946 949 985 1011 1027 1058 1135 1158 1179 1206 1241 1275 1315 1384 2240 2893 2931 2934 2975 2995 3006 3042 3046", "structure_Å": "Ir1 0.00 0.00 1.66; C2 -3.42 0.42 1.98; H3 -2.86 1.22 2.49; H4 -4.39 0.27 2.48; C5 -2.64 -0.89 1.92; H6 -3.14 -1.75 2.40; H7 -1.69 -0.78 2.56; C8 3.92 0.75 2.02; H9 4.68 1.26 2.62; C10 3.92 -0.75 2.01; H11 4.69 -1.26 2.61; C12 2.50 -1.19 2.22; H13 2.35 -2.16 2.71; C14 1.73 0.00 2.73; H15 1.47 -0.01 3.81; C16 2.50 1.19 2.22; H17 2.35 2.16 2.72; Ir(s) 1.60 1.42 0.21; Ir(s) 1.58 -1.44 0.19; Ir(s) -1.20 1.45 0.01; Ir(s) -1.33 -1.49 0.13; Ir(s) -3.89 1.31 0.06; Ir(s) -3.96 -1.42 -0.03; Ir(s) 4.26 1.34 0.01; Ir(s) 4.25 -1.37 0.01"}}, "doubts": ["Some of these results are doubtful; see the notes after them."], "notes_on_the_results": {"doubts": ["Ir(C2H4)(Cp)* has a ring that lies on the slab, and holds its Ir by only one carbon, so it's well on the way to splitting."]}, "run_times": ["a search for a fragment's poses with the learned potential PET-MAD (97 atoms): 1,661 s on 16 vCPUs (Intel Xeon).", "a search for a step's saddles with the learned potential PET-MAD (97 atoms): 3,030 s on 16 vCPUs (Intel Xeon).", "rev-vdW-DF2 search for a saddle and its ends in our DFT code, with the learned potential PET-MAD choosing the steps, 2 runs (97 atoms): 1,081 to 14,604 s each on 16 vCPUs (Intel Xeon).", "rev-vdW-DF2 relaxation of a slab in our DFT code (80 atoms): 58 s on 16 vCPUs (Intel Xeon).", "rev-vdW-DF2 single point on a slab in our DFT code, with a search for lower electronic states, 3 runs (80 to 97 atoms): 29 to 641 s each on 16 vCPUs (AMD EPYC, Intel Xeon).", "r²SCAN+rVV10 single point on a slab in our DFT code, with a search for lower electronic states, 2 runs (80 to 97 atoms): 193 to 727 s each on 16 vCPUs (AMD EPYC, Intel Xeon).", "optB88-vdW single point on a slab in our DFT code, with a search for lower electronic states, 2 runs (80 to 97 atoms): 49 to 109 s each on 16 vCPUs (AMD EPYC).", "RPBE single point on a slab in our DFT code, with a search for lower electronic states, 2 runs (80 to 97 atoms): 56 to 93 s each on 16 vCPUs (AMD EPYC, Intel Xeon).", "searches for saddles and their ends with a learned potential, and not DFT (97 atoms): 27 s on one shared H100.", "rev-vdW-DF2 force constants of an adsorbate by finite differences in our DFT code, 3 runs (97 atoms): 775 to 956 s each on 16 vCPUs (AMD EPYC, Intel Xeon)."]}